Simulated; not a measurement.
{"material": "La(111) on Al-ended Ti₂AlN(0001) (211 MAX structure)", "family": "metal films on ceramics with which they would react", "design": {"metal": "La(111)", "substrate": "Ti2AlN(0001):Al"}, "interface": "La(111) on Al-ended Ti₂AlN(0001) (211 MAX structure)", "metal_structure": "fcc", "model": "A clean film on a clean face, at 0 K. It is strained to a common cell with at least six of its atoms to a layer, and never to a smaller one or a multiple of that, even where the two lattices match, so it usually meets the face at many different sites. The work of adhesion is the work to part them, or twice the metal's surface energy if that is less. The contact angle follows from it by the Young–Dupré equation.", "method": "r²SCAN+rVV10 with PAW at 450 eV, in the DFT code. The learned potential PET-MAD searched for the face's reconstruction and the film's placing, and DFT relaxed the lowest that it found, with the ceramic's lower half held and the film's outer layers rigid. There is no dipole correction. Each material's crystal and surface energy, and an insulator's band edges, were calculated once beforehand, and aren't among this design's timed runs.", "check_against_measurements": {"summary": "This method failed its check. On 45 pairs that would react, changes in the work of adhesion were 1.3 J/m² from those of liquid drops, mostly read at second hand, where 0.45 was allowed and predicting none gives 0.94. Under half of the large changes had the right sign. The drops' works were divided by 0.78, for temperature. A real drop lies on the products of its reaction, while this film lies on the unreacted crystal. The angle was not scored, and the height and any barrier are unchecked.", "properties": {}}, "known_limit": "The work to part is the strained film's, while the metal's surface energy is the unstrained one. The contact angle, the cap on the work of adhesion and any interface energy therefore mix the two, and may be biased where the strain changes the film's area by over 5%, as it does in this cell. The size of that bias wasn't calculated.", "warnings": ["This face's ending names its highest atoms, or an ionic crystal's highest cation, which needn't make up its whole outer plane."], "work_of_adhesion_J_per_m2": 1.7, "work_to_part_J_per_m2": 2.41, "work_to_part_before_sides_relax_J_per_m2": 2.65, "work_to_part_by_PET_MAD_J_per_m2": 2.07, "given_back_as_sides_relax_J_per_m2": {"film": 0.16, "ceramic": 0.09}, "contact_angle_degrees": 0, "metal_surface_energy_J_per_m2": 0.85, "ceramic_surface_energy_mean_of_both_faces_J_per_m2": 2.55, "first_layer_above_highest_ceramic_atom_angstrom": 2.67, "first_layer_to_nearest_ceramic_atom": {"La–Al": {"least_angstrom": 3.07, "mean_angstrom": 3.15, "film_atoms": 9, "film_atoms_near_the_least": 9, "near_means_within_angstrom": 0.35}, "La–Ti": {"least_angstrom": 4.96, "mean_angstrom": 5.06, "film_atoms": 9, "film_atoms_near_the_least": 9, "near_means_within_angstrom": 0.35}, "La–N": {"least_angstrom": 6.17, "mean_angstrom": 6.26, "film_atoms": 9, "film_atoms_near_the_least": 9, "near_means_within_angstrom": 0.35}}, "in_the_top_angstrom_of_a_cell_of_the_bare_face": "1 Al", "area_angstrom2": 99.4, "film_principal_strains": [-0.0346, -0.0346], "angle_as_laid_between_film_shortest_in_plane_bond_and_face_shortest_repeat_degrees": 13.9, "k_mesh": [3, 3, 1], "crystals": ["Ti₂AlN is indexed in P63/mmc, with a = 2.971 Å, c = 13.601 Å, as DFT relaxed it. It started from the Materials Project's entry mp-4978, which PET-MAD relaxed first."], "structure_relaxed_by_PET_MAD": {"cell_angstrom": [[-2.971, 10.292, 0.0], [-7.427, -7.719, 0.0], [0.0, 0.0, 34.523]], "elements": ["Al", "Al", "Al", "Al", "Al", "Al", "Al", "Al", "Al", "Al", "Al", "Al", "Al", "Ti", "Ti", "Ti", "Ti", "Ti", "Ti", "Ti", "Ti", "Ti", "Ti", "Ti", "Ti", "Ti", "N", "N", "N", "N", "N", "N", "N", "N", "N", "N", "N", "N", "N", "Ti", "Ti", "Ti", "Ti", "Ti", "Ti", "Ti", "Ti", "Ti", "Ti", "Ti", "Ti", "Ti", "Al", "Al", "Al", "Al", "Al", "Al", "Al", "Al", "Al", "Al", "Al", "Al", "Al", "Ti", "Ti", "Ti", "Ti", "Ti", "Ti", "Ti", "Ti", "Ti", "Ti", "Ti", "Ti", "Ti", "N", "N", "N", "N", "N", "N", "N", "N", "N", "N", "N", "N", "N", "Ti", "Ti", "Ti", "Ti", "Ti", "Ti", "Ti", "Ti", "Ti", "Ti", "Ti", "Ti", "Ti", "La", "La", "La", "La", "La", "La", "La", "La", "La", "La", "La", "La", "La", "La", "La", "La", "La", "La", "La", "La", "La", "La", "La", "La", "La", "La", "La", "La", "La", "La", "La", "La", "La", "La", "La", "La"], "positions_angstrom": [[-8.894, -1.749, 16.775], [-7.352, 0.955, 16.91], [-5.976, 3.476, 16.781], [-4.452, 6.034, 16.851], [-7.698, -4.34, 16.837], [-6.027, -1.718, 16.906], [-4.383, 0.775, 16.903], [-3.099, 3.356, 16.846], [-8.818, 3.698, 16.846], [-4.482, -4.151, 16.806], [-2.964, -1.722, 16.79], [-1.282, 0.596, 16.868], [-2.793, 8.5, 16.858], [-7.434, -0.84, 14.624], [-5.922, 1.725, 14.625], [-4.456, 4.294, 14.58], [-2.968, 6.863, 14.581], [-5.981, -3.432, 14.625], [-4.46, -0.873, 14.624], [-2.946, 1.688, 14.634], [-1.514, 4.284, 14.57], [-7.421, 4.317, 14.565], [-5.943, 6.86, 14.576], [-1.465, -0.886, 14.58], [-7.428, -6.006, 14.578], [-8.896, 1.75, 14.632], [-8.908, 0.016, 13.443], [-7.416, 2.579, 13.44], [-5.94, 5.15, 13.408], [-4.455, 7.714, 13.413], [-7.439, -2.564, 13.439], [-5.94, 0.003, 13.456], [-4.444, 2.566, 13.446], [-2.975, 5.149, 13.412], [-5.95, -5.137, 13.42], [-4.471, -2.575, 13.44], [-2.97, -0.012, 13.446], [-1.489, 2.566, 13.424], [-7.419, -7.72, 13.425], [-8.908, -1.709, 12.265], [-7.422, 0.86, 12.281], [-5.938, 3.422, 12.264], [-4.456, 6.003, 12.256], [-7.431, -4.285, 12.264], [-5.947, -1.712, 12.28], [-4.455, 0.851, 12.283], [-2.974, 3.418, 12.266], [-8.909, 3.428, 12.265], [-4.466, -4.28, 12.261], [-2.979, -1.715, 12.266], [-1.49, 0.851, 12.268], [-2.96, 8.578, 12.266], [-7.427, -0.858, 10.035], [-5.942, 1.715, 10.035], [-4.456, 4.288, 10.035], [-2.971, 6.861, 10.035], [-5.942, -3.431, 10.035], [-4.456, -0.858, 10.035], [-2.971, 1.715, 10.035], [-1.485, 4.288, 10.035], [-7.427, 4.288, 10.035], [-5.942, 6.861, 10.035], [-1.485, -0.858, 10.035], [-7.427, -6.004, 10.035], [-8.913, 1.715, 10.035], [-8.915, -1.714, 7.791], [-7.429, 0.859, 7.791], [-5.944, 3.432, 7.791], [-4.458, 6.005, 7.791], [-7.429, -4.287, 7.791], [-5.944, -1.714, 7.791], [-4.458, 0.859, 7.791], [-2.973, 3.432, 7.791], [-8.915, 3.432, 7.791], [-4.458, -4.287, 7.791], [-2.973, -1.714, 7.791], [-1.487, 0.859, 7.791], [-2.973, 8.578, 7.791], [-8.915, 0.002, 6.629], [-7.43, 2.575, 6.629], [-5.944, 5.148, 6.629], [-4.459, 7.721, 6.629], [-7.43, -2.571, 6.629], [-5.944, 0.002, 6.629], [-4.459, 2.575, 6.629], [-2.973, 5.148, 6.629], [-5.944, -5.144, 6.629], [-4.459, -2.571, 6.629], [-2.973, 0.002, 6.629], [-1.488, 2.575, 6.629], [-0.002, 0.002, 6.629], [-7.429, -0.856, 5.5], [-5.944, 1.717, 5.5], [-4.458, 4.29, 5.5], [-2.973, 6.863, 5.5], [-5.944, -3.429, 5.5], [-4.458, -0.856, 5.5], [-2.973, 1.717, 5.5], [-1.487, 4.29, 5.5], [-7.429, 4.29, 5.5], [-5.944, 6.863, 5.5], [-1.487, -0.856, 5.5], [-7.429, -6.002, 5.5], [-8.915, 1.717, 5.5], [-11.832, 0.496, 19.561], [-6.283, 5.126, 19.547], [-13.116, 7.556, 19.551], [-9.317, 2.386, 19.594], [-8.522, 12.346, 19.605], [-12.431, 4.463, 19.567], [-10.805, 9.614, 19.614], [-7.385, 9.137, 19.642], [-9.234, 6.18, 19.565], [-12.771, 2.103, 22.777], [-7.623, 7.027, 22.78], [-11.918, -1.681, 22.851], [-10.415, 4.336, 22.789], [-7.26, 3.483, 22.775], [-14.074, 5.409, 22.779], [-9.554, 0.611, 22.82], [-9.084, 10.338, 22.89], [-11.172, 7.483, 22.762], [-6.897, 10.986, 26.003], [-9.372, 8.413, 26.003], [-5.906, 7.555, 26.003], [-11.848, 5.84, 26.003], [-8.382, 4.982, 26.003], [-4.916, 4.125, 26.003], [-10.858, 2.409, 26.003], [-7.392, 1.552, 26.003], [-9.868, -1.021, 26.003], [-11.353, 0.408, 29.023], [-6.402, 5.554, 29.023], [-13.334, 7.269, 29.023], [-8.877, 2.981, 29.023], [-8.382, 12.415, 29.023], [-12.343, 3.839, 29.023], [-10.858, 9.842, 29.023], [-7.392, 8.984, 29.023], [-9.868, 6.412, 29.023]]}, "structure_relaxed_by_DFT": {"cell_angstrom": [[-2.971, 10.292, 0.0], [-7.427, -7.719, 0.0], [0.0, 0.0, 34.523]], "elements": ["Al", "Al", "Al", "Al", "Al", "Al", "Al", "Al", "Al", "Al", "Al", "Al", "Al", "Ti", "Ti", "Ti", "Ti", "Ti", "Ti", "Ti", "Ti", "Ti", "Ti", "Ti", "Ti", "Ti", "N", "N", "N", "N", "N", "N", "N", "N", "N", "N", "N", "N", "N", "Ti", "Ti", "Ti", "Ti", "Ti", "Ti", "Ti", "Ti", "Ti", "Ti", "Ti", "Ti", "Ti", "Al", "Al", "Al", "Al", "Al", "Al", "Al", "Al", "Al", "Al", "Al", "Al", "Al", "Ti", "Ti", "Ti", "Ti", "Ti", "Ti", "Ti", "Ti", "Ti", "Ti", "Ti", "Ti", "Ti", "N", "N", "N", "N", "N", "N", "N", "N", "N", "N", "N", "N", "N", "Ti", "Ti", "Ti", "Ti", "Ti", "Ti", "Ti", "Ti", "Ti", "Ti", "Ti", "Ti", "Ti", "La", "La", "La", "La", "La", "La", "La", "La", "La", "La", "La", "La", "La", "La", "La", "La", "La", "La", "La", "La", "La", "La", "La", "La", "La", "La", "La", "La", "La", "La", "La", "La", "La", "La", "La", "La"], "positions_angstrom": [[-8.905, -1.758, 16.807], [-7.383, 0.949, 16.918], [-5.988, 3.483, 16.804], [-4.45, 6.022, 16.849], [-7.79, -4.362, 16.837], [-6.016, -1.722, 16.921], [-4.401, 0.794, 16.917], [-3.157, 3.378, 16.838], [-8.798, 3.77, 16.826], [-4.432, -4.12, 16.822], [-2.941, -1.712, 16.813], [-1.258, 0.569, 16.851], [-2.81, 8.462, 16.837], [-7.434, -0.839, 14.626], [-5.923, 1.72, 14.626], [-4.456, 4.293, 14.568], [-2.97, 6.865, 14.569], [-5.978, -3.444, 14.644], [-4.464, -0.87, 14.627], [-2.939, 1.698, 14.647], [-1.512, 4.292, 14.565], [-7.416, 4.312, 14.557], [-5.944, 6.86, 14.568], [-1.474, -0.882, 14.57], [-7.43, -6.003, 14.559], [-8.908, 1.754, 14.641], [-8.907, 0.02, 13.448], [-7.416, 2.578, 13.445], [-5.937, 5.152, 13.411], [-4.456, 7.713, 13.414], [-7.436, -2.562, 13.448], [-5.941, 0.003, 13.459], [-4.442, 2.562, 13.45], [-2.978, 5.151, 13.414], [-5.947, -5.136, 13.423], [-4.476, -2.576, 13.449], [-2.973, -0.009, 13.451], [-1.491, 2.57, 13.425], [-7.421, -7.72, 13.426], [-8.908, -1.706, 12.26], [-7.423, 0.863, 12.28], [-5.937, 3.424, 12.258], [-4.456, 6.006, 12.248], [-7.426, -4.28, 12.259], [-5.946, -1.712, 12.28], [-4.454, 0.855, 12.281], [-2.972, 3.421, 12.26], [-8.91, 3.427, 12.257], [-4.467, -4.279, 12.258], [-2.98, -1.713, 12.26], [-1.493, 0.857, 12.261], [-2.961, 8.583, 12.259], [-7.427, -0.858, 10.035], [-5.942, 1.715, 10.035], [-4.456, 4.288, 10.035], [-2.971, 6.861, 10.035], [-5.942, -3.431, 10.035], [-4.456, -0.858, 10.035], [-2.971, 1.715, 10.035], [-1.485, 4.288, 10.035], [-7.427, 4.288, 10.035], [-5.942, 6.861, 10.035], [-1.485, -0.858, 10.035], [-7.427, -6.004, 10.035], [-8.913, 1.715, 10.035], [-8.915, -1.714, 7.791], [-7.429, 0.859, 7.791], [-5.944, 3.432, 7.791], [-4.458, 6.005, 7.791], [-7.429, -4.287, 7.791], [-5.944, -1.714, 7.791], [-4.458, 0.859, 7.791], [-2.973, 3.432, 7.791], [-8.915, 3.432, 7.791], [-4.458, -4.287, 7.791], [-2.973, -1.714, 7.791], [-1.487, 0.859, 7.791], [-2.973, 8.578, 7.791], [-8.915, 0.002, 6.629], [-7.43, 2.575, 6.629], [-5.944, 5.148, 6.629], [-4.459, 7.721, 6.629], [-7.43, -2.571, 6.629], [-5.944, 0.002, 6.629], [-4.459, 2.575, 6.629], [-2.973, 5.148, 6.629], [-5.944, -5.144, 6.629], [-4.459, -2.571, 6.629], [-2.973, 0.002, 6.629], [-1.488, 2.575, 6.629], [-0.002, 0.002, 6.629], [-7.429, -0.856, 5.5], [-5.944, 1.717, 5.5], [-4.458, 4.29, 5.5], [-2.973, 6.863, 5.5], [-5.944, -3.429, 5.5], [-4.458, -0.856, 5.5], [-2.973, 1.717, 5.5], [-1.487, 4.29, 5.5], [-7.429, 4.29, 5.5], [-5.944, 6.863, 5.5], [-1.487, -0.856, 5.5], [-7.429, -6.002, 5.5], [-8.915, 1.717, 5.5], [-11.726, 0.437, 19.577], [-6.303, 5.136, 19.567], [-13.105, 7.449, 19.567], [-9.289, 2.445, 19.555], [-8.703, 12.268, 19.647], [-12.542, 4.33, 19.557], [-10.663, 9.524, 19.658], [-7.328, 9.216, 19.664], [-9.31, 6.188, 19.546], [-12.808, 1.984, 22.819], [-7.74, 7.022, 22.684], [-11.847, -1.645, 22.906], [-10.384, 4.358, 22.806], [-7.096, 3.502, 22.791], [-14.016, 5.327, 22.746], [-9.422, 0.767, 22.732], [-8.878, 10.353, 22.873], [-11.24, 7.679, 22.794], [-6.912, 10.949, 25.816], [-9.388, 8.376, 25.816], [-5.922, 7.519, 25.816], [-11.863, 5.803, 25.816], [-8.397, 4.946, 25.816], [-4.931, 4.088, 25.816], [-10.873, 2.373, 25.816], [-7.407, 1.515, 25.816], [-9.883, -1.058, 25.816], [-11.368, 0.372, 28.835], [-6.417, 5.518, 28.835], [-13.349, 7.233, 28.835], [-8.892, 2.945, 28.835], [-8.397, 12.378, 28.835], [-12.358, 3.802, 28.835], [-10.873, 9.806, 28.835], [-7.407, 8.948, 28.835], [-9.883, 6.375, 28.835]]}, "work_of_adhesion_is_capped": "The calculated work to part is larger than the metal's own work of cohesion, so the work of adhesion is the latter. The work to part is the interface's, and a margin of under about 0.1 J/m² doesn't settle which would break first.", "notes_on_the_results": {"warnings": ["By PET-MAD's energies of known phases, these two would react, by 0.05 eV an atom. This is their contact before any new phase has grown."]}, "run_times": ["search of a film's placings with PET-MAD (140 atoms): 79 s on 16 vCPUs (AMD EPYC).", "r²SCAN+rVV10 relaxation of a slab, 5 runs (36 to 140 atoms): 64 to 1,106 s each on 16 vCPUs (AMD EPYC, Intel Xeon)."]}